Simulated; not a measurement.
{"formula": "C8H8CuN6O4", "space_group": "P2_1/c", "property": "band gap", "method": {"name": "HSE06, without phonons or spin–orbit coupling", "program": "dft", "known_error": "In our tests on nine magnetic oxides of copper, HSE06's gap was always wider than the measured one, by 1.4 eV on average."}, "notes": ["The least direct gap is taken within one spin.", "Coordinates of k are in the reciprocal axes of the conventional cell.", "The remaining notes are on the crystal's structure and ground state.", "r²SCAN+rVV10 can choose the wrong magnetic order, or give one to a crystal that really has none."], "caution": "The crystal's structure or ground state is in some doubt; see the notes after the results.", "structure": {"cell": {"a": 11.605, "b": 6.434, "c": 7.395, "beta": 106.19}, "sites": [["Cu", "2a", 0, 0, 0], ["C", "4e", 0.17, 0.0381, 0.8003], ["C", "4e", 0.2283, 0.0453, 0.6579], ["C", "4e", 0.2332, 0.5144, 0.494], ["C", "4e", 0.4211, 0.5672, 0.7159], ["O", "4e", 0.0116, 0.6507, 0.8774], ["O", "4e", 0.351, 0.5345, 0.5242], ["N", "4e", 0.054, 0.0836, 0.7744], ["N", "4e", 0.1725, 0.5289, 0.6145], ["N", "4e", 0.2784, 0.0432, 0.5423], ["H", "4e", 0.2164, 0.5488, 0.7531], ["H", "4e", 0.3945, 0.7116, 0.7703], ["H", "4e", 0.4088, 0.0628, 0.3033], ["H", "4e", 0.4865, 0.0759, 0.7891]], "relaxed_in": "r²SCAN+rVV10", "starting_structure": "a measured one from the Crystallography Open Database"}, "values": {"band_gap_eV": 2.5, "gap_type": "indirect", "valence_top_at": "zone-boundary point k = (0.5, 0.5, −0.5)", "conduction_bottom_at": "zone-boundary point k = (0.5, 0, 0)", "least_direct_gap_eV": 2.57, "least_direct_gap_at": "zone-boundary point k = (0.5, 0, 0)", "sizes_of_the_largest_moments_within_atomic_spheres_μB": {"Cu": 0.68}}, "ground_state": {"method": "r²SCAN+rVV10", "program": "dft", "energy_above_hull_meV_per_atom": 421, "band_gap_eV": 1.03, "magnetic_order": "ferromagnetic", "kind_of_order_is_decided_in_this_method": false}, "notes_on_the_results": {"notes": ["Both edges belong to the majority spin.", "The remaining notes are on the crystal's structure and ground state.", "Its volume ends 6% smaller than in the measured structure from which it began. The calculation leaves out thermal and zero-point expansion.", "The magnetic order is undecided, since the lowest states are too close to rank with confidence.", "The gap depends on the order: in r²SCAN+rVV10 and on the same k-points, another state, with opposed spins and no net moment, has a gap that is 0.10 eV wider."]}, "run_times": {"this_property": ["HSE06 single point with band energies (54 atoms, 12 k-points, bands at 6 k-points, spin-polarised): 94 s on 16 vCPUs (AMD EPYC)."]}}